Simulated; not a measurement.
{"formula": "Pd3P2Se6S2", "space_group": "P-3m1", "property": "effective masses", "method": {"name": "r²SCAN+rVV10 without spin–orbit coupling or phonons, as the bare bands' conductivity masses, averaged over each edge's carriers at 300 K", "program": "The DFT code and BoltzTraP2 26.3.1", "known_error": "In our tests against HSE06 with spin–orbit coupling, r²SCAN's mean masses were 8% off for the electrons of 12 semiconductors and 13% off for the holes of nine, which were mostly too light."}, "notes": ["A carrier's mass is the harmonic mean over directions.", "The distance to the next band is the least at one k-point, among the states within 0.1 eV of the edge.", "Spin–orbit coupling splits a degenerate valence top, and can make the holes' density-of-states mass lighter.", "Coordinates of k are in the reciprocal axes of the conventional cell.", "The remaining notes are on the crystal's structure and ground state.", "The gap in r²SCAN+rVV10 is typically 20 to 30% too narrow, by our tests."], "caution": "Some of these results are doubtful; see the notes after them.", "values": {"electron_mass_mₑ": 0.47, "electron_masses_by_direction_mₑ": {"in the ab plane": 0.35, "along c": 1.6}, "electron_density_of_states_mass_mₑ": 0.82, "effective_density_of_conduction_states_at_300_K_per_cm3": 1.9e+19, "conduction_bottom_at": "near k = (0, 0, 0.31)", "distance_to_the_next_conduction_band_eV": 0.8, "hole_mass_mₑ": 1.9, "hole_masses_by_direction_mₑ": {"in the ab plane": 1.8, "along c": 1.9}, "hole_density_of_states_mass_mₑ": 3.6, "effective_density_of_valence_states_at_300_K_per_cm3": 1.7e+20, "valence_top_at": "A", "distance_to_the_next_valence_band_eV": 0.0}, "structure": {"cell": {"a": 7.149, "c": 7.353}, "sites": [["Pd", "3e", 0.5, 0, 0], ["P", "2d", "1/3", "2/3", 0.35], ["Se", "6i", 0.175, 0.825, 0.1923], ["S", "2d", "1/3", "2/3", 0.6109]], "relaxed_in": "r²SCAN+rVV10", "starting_structure": "a calculated one, made by putting other elements into a structure from the Materials Project or the Crystallography Open Database and relaxing it with the learned potential PET-OMat"}, "ground_state": {"method": "r²SCAN+rVV10", "program": "dft", "energy_above_hull_meV_per_atom": 13, "magnetic_order": "none"}, "notes_on_the_results": {"notes": ["Two bands meet at the valence top.", "HSE06 puts the valence top at L, so the holes' masses may differ from these."]}, "run_times": {"this_property": ["r²SCAN+rVV10 single point with band energies (13 atoms, 36 k-points, bands at 27 k-points): 14 s on 4 vCPUs (AMD EPYC).", "r²SCAN+rVV10 single point with band energies, 5 runs (13 atoms, 36 k-points): from 10 s (bands at 65 k-points) to 29 s (bands at 250 k-points) on 16 vCPUs (AMD EPYC), summing to 1.7 min.", "BoltzTraP2, band interpolation and Boltzmann transport (13 atoms, 7 bands, 477 irreducible k-points): 12 s on 4 vCPUs (Intel Xeon).", "Together these used 29 vCPU-minutes."]}}